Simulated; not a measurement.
{"formula": "CaPd6Au5", "space_group": "Immm", "property": "relaxed structure and formation energy", "method": {"name": "r²SCAN", "program": "dft", "known_error": "On alloys and other crystals with few anions or none in our tests, it missed measured formation enthalpies by 0.05 eV per atom and volumes by 1.5% on average. Its competing phases and elements may have used any of our builds. Put on one zero, their energies agreed within 0.13 meV per atom in nine of ten, but about one magnetic run in fifty ended in another state."}, "notes": ["A learned potential took the relaxation's first steps, and DFT finished it. No distortion of lower symmetry was looked for, except any that an order of spins or orbitals brings, so the crystal may be unstable against one.", "The values with spin–orbit coupling rest on a further run, with no atom moved. All the others leave it out.", "The hull is built from a list of measured and predicted phases of these elements, in the same method. Most of those were relaxed by a learned potential and then loosely by DFT, which in a few left the potential's cell as it was.", "In our tests the cohesive energies of 22 transition metals missed by 0.4 eV per atom on average, and a compound carries its elements' errors in proportion.", "The states at the Fermi level are averaged over about 0.1 eV.", "A label such as Pd1 counts that element's sites, in the structure's order.", "The formation energy is relative to fcc Ca, fcc Pd (ferromagnetic in r²SCAN, unlike the real metal; the moments lower that metal by about 10 meV per Pd atom) and fcc Au.", "Our list of phases has no other structure of this formula, so none was compared."], "values": {"formation_energy_eV_per_atom": -0.278, "energy_above_hull_meV_per_atom": 18, "cohesive_energy_eV_per_atom": 3.93, "band_gap_eV": 0.0, "states_at_fermi_level_per_eV_per_atom": 0.31, "unenhanced_sommerfeld_coefficient_mJ_per_K2_per_mol_of_atoms": 0.73, "density_g_per_cm3": 13.75, "volume_Å3_per_atom": 16.74, "magnetic_order": "none", "formation_energy_with_spin_orbit_eV_per_atom": -0.28, "band_gap_with_spin_orbit_eV": 0.0, "states_at_fermi_level_with_spin_orbit_per_eV_per_atom": 0.34, "dimensions_of_bonding": 3, "is_polar": false, "nearest_neighbours_Å": {"Pd–Au": 2.76, "Ca–Pd": 2.87}, "neighbours": {"Ca": "8 Pd (4 at 2.87 and 4 at 2.89 Å) and 4 Au at 2.98 Å [cuboctahedron]", "Pd1": "6 Au (2 at 2.76, 2 at 2.78 and 2 at 2.84 Å), 2 Ca at 2.89 Å and 4 Pd at 3.05 Å", "Pd2": "7 Au at 2.78 to 2.86 Å, 1 Ca at 2.87 Å and 4 Pd (2 at 2.96 and 2 at 3.05 Å) [cuboctahedron]", "Au1": "8 Pd (4 at 2.76 and 4 at 2.81 Å) and 4 Au at 3.05 Å [cuboctahedron]", "Au2": "8 Pd (4 at 2.78 and 4 at 2.79 Å) and 4 Au (2 at 3.02 and 2 at 3.05 Å) [cuboctahedron]", "Au3": "8 Pd (2 at 2.79, 2 at 2.84 and 4 at 2.86 Å), 2 Ca at 2.98 Å and 2 Au at 3.02 Å [cuboctahedron]"}, "lowest_mixture_of_other_formulas": [{"formula": "PdAu", "space_group": "I4_1/amd", "share_of_atoms": 0.5, "formation_energy_eV_per_atom": -0.111, "structure_is_from": "our own calculations"}, {"formula": "CaPd3Au2", "space_group": "P6/mmm", "share_of_atoms": 0.5, "formation_energy_eV_per_atom": -0.481, "structure_is_from": "Alexandria"}], "energy_above_that_mixture_meV_per_atom": 18}, "structure": {"cell": {"a": 4.288, "b": 7.359, "c": 12.735}, "sites": [["Ca", "2a", 0, 0, 0], ["Pd", "4h", 0, 0.2362, 0.5], ["Pd", "8l", 0, 0.257, 0.1698], ["Au", "2d", 0.5, 0, 0.5], ["Au", "4i", 0, 0, 0.3296], ["Au", "4j", 0.5, 0, 0.1622]], "relaxed_in": "r²SCAN", "before_relaxation": {"source": "a calculated one from the Alexandria database", "space_group": "Immm", "cell": {"a": 4.279, "b": 7.591, "c": 12.716}, "sites": [["Ca", "2a", 0, 0, 0], ["Pd", "4h", 0, 0.2378, 0.5], ["Pd", "8l", 0, 0.2561, 0.1693], ["Au", "2d", 0.5, 0, 0.5], ["Au", "4i", 0, 0, 0.3301], ["Au", "4j", 0.5, 0, 0.1636]]}}, "notes_on_the_results": {"notes": ["The relaxed crystal is itself among the listed phases, one from Alexandria.", "No lower state came from starting with parallel spins."]}, "run_times": {"relaxation_and_ground_state": ["The learned potential PET-MAD, first guess at the structure, which DFT may not use (12 atoms): 17 s on 4 vCPUs (AMD EPYC).", "r²SCAN single point, 4 runs (12 atoms): from 16 s (192 k-points, light settings) to 36 s (192 k-points, spin-polarised, light settings) on 4 vCPUs, summing to 1.7 min.", "r²SCAN single point (12 atoms, 480 k-points): 13 s on 16 vCPUs (AMD EPYC).", "r²SCAN relaxation, 2 runs (12 atoms): 18 s (480 k-points, 6 steps) and 27 s (225 k-points, 7 steps) on 16 vCPUs.", "r²SCAN single point with band energies (12 atoms, 243 k-points, bands at 193 k-points): 19 s on 16 vCPUs (AMD EPYC).", "r²SCAN single point with density of states (12 atoms, 135 k-points, 1,080-point k-mesh for the density of states): 15 s on 16 vCPUs (AMD EPYC).", "r²SCAN+SOC single point with density of states (12 atoms, 135 k-points, 1,080-point k-mesh for the density of states): 53 s on 16 vCPUs (AMD EPYC).", "Together these used 47 vCPU-minutes."]}}